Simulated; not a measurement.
{"formula": "Na2InAlS4", "space_group": "I-4", "property": "refractive index and optical absorption", "method": {"name": "r²SCAN+rVV10 by independent particles, moved to HSE06's gap, without excitons, local fields, phonons or spin–orbit coupling", "program": "dft", "known_error": "In our tests on 54 crystals with direct gaps over 1.2 eV, it missed the refractive index measured below the gap by 3% on average, while Abbe numbers were about a quarter too high, and absorption near the edge was often only half the measured."}, "notes": ["The onsets share the error of HSE06's gap. In our tests on 150 semiconductors to which it gave 1 to 4 eV, HSE06 missed the measured gap by 0.3 eV on average, and was up to about 1 eV too narrow in ionic ones.", "The remaining notes are on the crystal's structure and ground state.", "The gap in r²SCAN+rVV10 is typically 20 to 30% too narrow, by our tests."], "values": {"refractive_index_at_long_wavelengths": 2.05, "electronic_permittivity": 4.21, "refractive_index_at_589_nm": 2.13, "refractive_index_at_589_nm_by_polarisation": {"across c": 2.15, "along c": 2.1}, "birefringence_at_long_wavelengths": 0.048, "birefringence_at_589_nm": 0.047, "abbe_number": 19, "onset_of_direct_absorption_at_1_per_μm_eV": 3.86, "onset_above_band_gap_eV": 0.09, "onset_of_direct_absorption_at_10_per_μm_eV": 4.6, "direct_absorption_at_589_nm_per_μm": 0, "efficiency_of_an_ideal_solar_cell_0.5_μm_thick_by_direct_absorption_percent": 0.2}, "structure": {"cell": {"a": 6.412, "c": 9.293}, "sites": [["Na", "2a", 0, 0, 0], ["Na", "2c", 0, 0.5, 0.25], ["In", "2b", 0, 0, 0.5], ["Al", "2d", 0, 0.5, 0.75], ["S", "8g", 0.1995, 0.266, 0.6326]], "relaxed_in": "r²SCAN+rVV10", "starting_structure": "a calculated one, made by putting other elements into a structure from the Materials Project or the Crystallography Open Database and relaxing it with the learned potential PET-OMat"}, "ground_state": {"method": "r²SCAN+rVV10", "program": "dft", "energy_above_hull_meV_per_atom": 36, "magnetic_order": "none"}, "notes_on_the_results": {"notes": ["Every transition is moved up by 0.56 eV, which makes the least direct gap 3.77 eV, as in HSE06. That is also its band gap.", "The transition across r²SCAN+rVV10's least direct gap, at Γ, is allowed: its Kane energy 2|p|²/m is 2.72 eV, as a mean over polarisations (0.00 across c and 8.2 along c).", "Some polarisation reaches 1 per μm at 3.79 eV, and at 4.16 eV all of them do, a spread of 0.37 eV. By axis, it is first reached at 4.16 eV across c and 3.79 eV along c.", "Up to 11 eV, the mean ε₂, smoothed by 0.1 eV, has peaks of 5.7 at 5.0 eV and 7.3 at 7.5 eV."]}, "run_times": {"this_property": ["HSE06 single point with band energies (8 atoms, 3×3×3 k-mesh, bands at 4 k-points): 6 s on 16 vCPUs (AMD EPYC).", "r²SCAN+rVV10 single point with independent-particle optics (8 atoms, 108 k-points, 54-point k-mesh for the optics, 65 bands, k·p interpolation between the k-points): 29 s on 4 vCPUs (AMD EPYC).", "r²SCAN+rVV10 single point with independent-particle optics (8 atoms, 108 k-points, 1 k-point for the optics, 17 empty bands): 16 s on 4 vCPUs (AMD EPYC).", "Together these used 4.6 vCPU-minutes."]}}